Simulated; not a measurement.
{"formula": "BaNi2Ga3", "space_group": "Cmcm", "property": "plasma frequency and Fermi velocity", "method": {"name": "r²SCAN", "program": "The DFT code and BoltzTraP2 26.3.1", "known_error": "In our tests on 28 metals, its plasma frequencies missed the measured ones by 13% in the median and were mostly too high, most of all in the magnets Fe and FeSn, at 1.7 and 2.6 times the measured."}, "notes": ["BoltzTraP2 interpolated the bands from 425 irreducible k-points. The sums over the Fermi surface are at 300 K, without spin–orbit coupling. The plasma frequency is Drude's, unscreened. All electrons are taken to have one mean free path λ, which isn't calculated. Correlations that make electrons heavier are left out."], "values": {"plasma_frequency_eV": 2.98, "rms_fermi_velocity_1e5_m_per_s": 3.56, "resistivity_times_mean_free_path_1e-16_ohm_m2": 21.5, "lowest_plasma_frequency_eV": 2.68, "highest_plasma_frequency_eV": 3.2, "resistivity_times_mean_free_path_along_best_axis_1e-16_ohm_m2": 16.3, "resistivity_times_mean_free_path_along_worst_axis_1e-16_ohm_m2": 26.8}, "structure": {"cell": {"a": 10.617, "b": 7.78, "c": 5.14}, "sites": [["Ba", "4c", 0, 0.1471, 0.25], ["Ni", "8e", 0.305, 0, 0], ["Ga", "4c", 0, 0.5718, 0.25], ["Ga", "8g", 0.2028, 0.7751, 0.25]], "relaxed_in": "r²SCAN", "starting_structure": "a calculated one from the Open Quantum Materials Database"}, "ground_state": {"method": "r²SCAN", "program": "dft", "energy_above_hull_meV_per_atom": 0, "magnetic_order": "none"}, "notes_on_the_results": {"notes": ["The plasma frequency is 3.20 eV along c, 3.04 along a and 2.68 along b, with a root mean square of 2.98. On their own k-mesh, these sums have 0.48 states per eV and atom at the Fermi level.", "The resistivity times λ is 16.3 × 10⁻¹⁶ Ω m² along c, 24.4 along a and 26.8 along b, with a harmonic mean of 21.5."]}, "run_times": {"this_property": ["r²SCAN single point with band energies, 5 runs (12 atoms, 200 k-points): from 12 s (bands at 75 k-points) to 24 s (bands at 425 k-points) on 16 vCPUs (AMD EPYC), summing to 1.7 min.", "BoltzTraP2, band interpolation and Boltzmann transport, 3 runs (12 atoms, 6 bands): from 3 s (75 irreducible k-points) to 3 s (425 irreducible k-points) on 4 vCPUs (Intel Xeon), summing to 9 s.", "Together these used 28 vCPU-minutes."]}}